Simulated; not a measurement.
{"formula": "H2SO5", "space_group": "Pbca", "property": "relaxed structure and formation energy", "method": {"name": "r²SCAN+rVV10", "program": "dft", "known_error": "On molecular and organic crystals with hydrogen in our tests, none with a Hubbard U, it put 14 formation energies 0.1 eV per atom below their measured enthalpies, and made volumes 5% too small, on average. Its competing phases and elements may have used any of our builds. Put on one zero, their energies agreed within 0.13 meV per atom in nine of ten, but about one magnetic run in fifty ended in another state."}, "notes": ["A learned potential took the relaxation's first steps, and DFT finished it. No distortion of lower symmetry was looked for, except any that an order of spins or orbitals brings, so the crystal may be unstable against one.", "The hull is built from a list of measured and predicted phases of these elements, in the same method. Most of those were relaxed by a learned potential and then loosely by DFT, which in a few left the potential's cell as it was.", "The formation energy leaves out zero-point energy, which matters with so much hydrogen.", "The cohesive energy is relative to free atoms, and not to free molecules.", "A label such as H1 counts that element's sites, in the structure's order.", "Our list of phases has no other structure of this formula, so none was compared.", "In a crystal of molecules, the gap in r²SCAN+rVV10 was typically 35 to 45% narrower than by G₀W₀ in our tests."], "structure": {"cell": {"a": 6.231, "b": 13.862, "c": 7.542}, "sites": [["H", "8c", 0.1634, 0.0771, 0.0864], ["H", "8c", 0.2073, 0.2325, 0.1289], ["S", "8c", 0.2293, 0.1177, 0.5636], ["O", "8c", 0.0253, 0.1193, 0.4791], ["O", "8c", 0.1048, 0.14, 0.0452], ["O", "8c", 0.1148, 0.6335, 0.3936], ["O", "8c", 0.1974, 0.5362, 0.6629], ["O", "8c", 0.2291, 0.7058, 0.6805]], "relaxed_in": "r²SCAN+rVV10", "before_relaxation": {"source": "a calculated one from the Materials Project", "space_group": "Pbca", "cell": {"a": 6.456, "b": 14.03, "c": 8.321}, "sites": [["H", "8c", 0.1556, 0.0777, 0.0843], ["H", "8c", 0.2071, 0.2347, 0.1242], ["S", "8c", 0.2356, 0.1182, 0.5558], ["O", "8c", 0.0371, 0.1215, 0.4792], ["O", "8c", 0.1044, 0.1424, 0.0491], ["O", "8c", 0.1133, 0.6374, 0.3991], ["O", "8c", 0.1939, 0.5355, 0.6418], ["O", "8c", 0.225, 0.7039, 0.6678]]}}, "values": {"formation_energy_eV_per_atom": -0.947, "energy_above_hull_meV_per_atom": 141, "cohesive_energy_eV_per_atom": 3.7, "band_gap_eV": 5.49, "gap_is_direct": false, "least_direct_gap_eV": 5.61, "density_g_per_cm3": 2.33, "volume_Å3_per_atom": 10.18, "magnetic_order": "none", "dimensions_of_bonding": 0, "is_polar": false, "nearest_neighbours_Å": {"H–O": 0.99, "S–O": 1.42, "O–O": 1.45}, "neighbours": {"H1 and H2": "1 O at 0.99 to 1.02 Å, facing 1 O at 1.57 to 1.69 Å (O–H···O 166 to 178°)", "S": "4 O at 1.42 to 1.62 Å", "O1 and O4": "1 S at 1.42 to 1.43 Å", "O2": "1 H at 0.99 Å and 1 O at 1.45 Å", "O3": "1 O at 1.45 Å and 1 S at 1.62 Å (O–O–S 109°)", "O5": "1 H at 1.02 Å and 1 S at 1.53 Å"}, "lowest_mixture_of_other_formulas": [{"formula": "H2SO4", "space_group": "P2_1/c", "share_of_atoms": 0.875, "formation_energy_eV_per_atom": -1.233, "structure_is_from": "the Materials Project"}, {"formula": "O2", "space_group": "C2/m", "share_of_atoms": 0.125, "formation_energy_eV_per_atom": -0.068, "structure_is_from": "the Materials Project"}], "energy_above_that_mixture_meV_per_atom": 141}, "notes_on_the_results": {"notes": ["The strongest bonds, judged by their lengths, form separate H₂SO₅ groups, and the shortest contact between those is H–O at 1.57 Å. Between atoms other than H it is O–O at 2.59 Å.", "The formation energy is relative to H₂ molecules, orthorhombic S₈ and O₂ molecules.", "The relaxed crystal is itself among the listed phases, one from the Materials Project, and the Materials Project or the COD lists a sample in its space group.", "No moments survive from a start with parallel spins.", "The band gap is indirect, from Γ to the zone-boundary point k = (0.5, 0, 0). The least direct gap lies at the zone-boundary point k = (0.5, 0, 0). Here k is in the reciprocal axes of the conventional cell."]}, "run_times": {"relaxation_and_ground_state": ["The learned potential PET-MAD, first guess at the structure, which DFT may not use (64 atoms): 22 s on 4 vCPUs (AMD EPYC).", "r²SCAN+rVV10 single point (64 atoms, 18 k-points, spin-polarised): 42 s on 16 vCPUs (Intel Xeon).", "r²SCAN+rVV10 relaxation, 3 runs (64 atoms): from 23 s (64 k-points, 2 steps) to 62 s (18 k-points, 17 steps) on 16 vCPUs (Intel Xeon), summing to 1.8 min.", "r²SCAN+rVV10 single point with band energies, 3 runs (64 atoms, 18 k-points): from 20 s (bands at 20 k-points) to 37 s (bands at 36 k-points) on 16 vCPUs (Intel Xeon), summing to 85 s.", "Together these used 64 vCPU-minutes."]}}